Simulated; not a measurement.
{"formula": "LuB12H12", "space_group": "C2/c", "property": "relaxed structure and formation energy", "method": {"name": "r²SCAN", "program": "dft", "known_error": "On layered and molecular crystals in our tests, it missed measured formation enthalpies by 0.09 eV per atom on average, and without dispersion forces made volumes 4% too large. Its competing phases and elements may have used any of our builds. Put on one zero, their energies agreed within 0.13 meV per atom in nine of ten, but about one magnetic run in fifty ended in another state."}, "notes": ["A learned potential took the relaxation's first steps, and DFT finished it. No distortion of lower symmetry was looked for, except any that an order of spins or orbitals brings, so the crystal may be unstable against one.", "The hull is built from a list of measured and predicted phases of these elements, in the same method. Most of those were relaxed by a learned potential and then loosely by DFT, which in a few left the potential's cell as it was.", "The formation energy leaves out zero-point energy, which matters with so much hydrogen.", "A label such as B1 counts that element's sites, in the structure's order.", "The formation energy is relative to hcp Lu (ferromagnetic in r²SCAN, unlike the real metal; the moments lower that metal by about 25 meV per Lu atom), α-rhombohedral B and H₂ molecules.", "Our list of phases has no other structure of this formula, so none was compared.", "r²SCAN can choose the wrong magnetic order, or give one to a crystal that really has none."], "caution": "Some of these results are doubtful; see the notes after them.", "values": {"formation_energy_eV_per_atom": -0.267, "energy_above_hull_meV_per_atom": 0, "cohesive_energy_eV_per_atom": 4.53, "band_gap_eV": 1.0, "gap_is_direct": false, "least_direct_gap_eV": 1.2, "density_g_per_cm3": 2.11, "volume_Å3_per_atom": 9.99, "magnetic_order": "antiferromagnetic", "kind_of_order_is_decided_in_this_method": true, "net_moment_μB_per_formula_unit": 0.0, "dimensions_of_bonding": 2, "is_polar": false, "nearest_neighbours_Å": {"B–H": 1.19, "Lu–H": 2.19}, "neighbours": {"Lu": "8 H at 2.19 to 2.55 Å", "B1, B2, B3, B4, B5 and B6": "1 H at 1.19 to 1.23 Å and 5 B at 1.75 to 1.79 Å", "H1 and H5": "1 B at 1.19 Å", "H2, H3 and H6": "1 B at 1.21 to 1.23 Å and 1 Lu at 2.19 to 2.30 Å", "H4": "1 B at 1.21 Å and 1 Lu at 2.55 Å"}, "shortest_distances_of_other_pairs_Å": {"Lu–B": 2.64}, "lowest_mixture_of_other_formulas": [{"formula": "B14H16", "space_group": "C2/c", "share_of_atoms": 0.415, "formation_energy_eV_per_atom": -0.108, "structure_is_by_analogy": true}, {"formula": "Lu(BH4)3", "space_group": "Fm-3c", "share_of_atoms": 0.345, "formation_energy_eV_per_atom": -0.317, "structure_is_from": "the Materials Project"}, {"formula": "LuB12", "space_group": "Fm-3m", "share_of_atoms": 0.24, "formation_energy_eV_per_atom": -0.257, "structure_is_from": "the Materials Project"}], "energy_above_that_mixture_meV_per_atom": -51}, "structure": {"cell": {"a": 6.569, "b": 12.151, "c": 12.526, "beta": 91.61}, "sites": [["Lu", "4e", 0, 0.1944, 0.25], ["B", "8f", 0.0422, 0.1386, 0.8857], ["B", "8f", 0.0881, 0.0211, 0.8045], ["B", "8f", 0.09, 0.2565, 0.8046], ["B", "8f", 0.1616, 0.211, 0.6767], ["B", "8f", 0.1648, 0.0655, 0.6751], ["B", "8f", 0.2416, 0.1385, 0.7932], ["H", "8f", 0.0749, 0.1392, -0.0206], ["H", "8f", 0.0857, 0.3585, 0.1717], ["H", "8f", 0.155, 0.0614, 0.3468], ["H", "8f", 0.1652, 0.3386, 0.8426], ["H", "8f", 0.2176, 0.4841, 0.3765], ["H", "8f", 0.2166, 0.2398, 0.3782]], "relaxed_in": "r²SCAN", "before_relaxation": {"source": "a guess, made by putting other elements into another crystal's structure, and relaxing or resizing it with learned potentials", "space_group": "C2/c", "cell": {"a": 6.659, "b": 12.048, "c": 10.569, "beta": 90.4}, "sites": [["Lu", "4e", 0, 0.1729, 0.25], ["B", "8f", 0.0369, 0.1626, 0.9081], ["B", "8f", 0.0853, 0.0437, 0.8135], ["B", "8f", 0.0874, 0.282, 0.8137], ["B", "8f", 0.162, 0.2355, 0.663], ["B", "8f", 0.1646, 0.089, 0.6609], ["B", "8f", 0.2382, 0.1627, 0.8], ["H", "8f", 0.0693, 0.1621, 0.0204], ["H", "8f", 0.0906, 0.3357, 0.1596], ["H", "8f", 0.1527, 0.0397, 0.3621], ["H", "8f", 0.1567, 0.3666, 0.8557], ["H", "8f", 0.2179, 0.4601, 0.4016], ["H", "8f", 0.2205, 0.2124, 0.4006]]}}, "notes_on_the_results": {"notes": ["The crystal's relaxation moved far from the starting structure.", "The strongest bonds, judged by their lengths, form layers, and the shortest contact between those is H–H at 2.78 Å.", "The band gap is indirect, from a point near k = (0.57, 0, −0.01) to the zone-boundary point k = (0, 0, 0.5). The least direct gap lies at a point near k = (0.46, 0, −0.38). Here k is in the reciprocal axes of the conventional cell.", "Where a spin is spread over several atoms, as here, the gap in r²SCAN was typically about half of HSE06's in our tests."]}, "run_times": {"relaxation_and_ground_state": ["The learned potential PET-MAD, first guess at the structure, which DFT may not use (50 atoms): 15 s on 4 vCPUs (Intel Xeon).", "r²SCAN single point, 22 runs: from 11 s (50 atoms, 24 k-points, light settings) to 1.8 min (100 atoms, 54 k-points, spin-polarised, light settings) on 16 vCPUs (Intel Xeon), summing to 9.8 min.", "r²SCAN relaxation, 4 runs (50 atoms, spin-polarised): from 24 s (108 k-points, 2 steps) to 2.4 min (108 k-points, 6 steps) on 16 vCPUs (Intel Xeon), summing to 4.6 min.", "r²SCAN single point with band energies, 3 runs (50 atoms, 108 k-points, spin-polarised): from 68 s (bands at 15 k-points) to 3.1 min (bands at 48 k-points) on 16 vCPUs (Intel Xeon), summing to 5.8 min.", "Together these used 5.4 vCPU-hours."]}}